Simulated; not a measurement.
{"formula": "La5Ag2In", "space_group": "I4/mcm", "property": "magnetic ground state among collinear orders", "method": {"name": "r²SCAN", "program": "dft", "known_error": "On metals with no moment on V to Ni or in an f shell in our tests, it told rightly whether a magnet has a net moment or is an antiferromagnet in 4 of 7, gave moments to 7 of 18 that have no magnetic order, and made weak magnets' moments several times too large. Its competing phases and elements may have used any of our builds. Put on one zero, their energies agreed within 0.13 meV per atom in nine of ten, but about one magnetic run in fifty ended in another state."}, "notes": ["The moments are spins alone, and a site's is that within a sphere whose radius is about 0.4 of its atom's shortest bond.", "A label such as La1 counts that element's sites, in the structure's order."], "caution": "Some of these results are doubtful; see the notes after them.", "structure": {"cell": {"a": 8.549, "c": 13.767}, "sites": [["La", "4c", 0, 0, 0], ["La", "16l", 0.1586, 0.6586, 0.1498], ["Ag", "8h", 0.3713, 0.8713, 0], ["In", "4a", 0, 0, 0.25]], "relaxed_in": "r²SCAN", "starting_structure": "a calculated one from the Alexandria database"}, "values": {"magnetic_order": "ferromagnetic", "kind_of_order_is_decided_in_this_method": false, "net_moment_μB_per_formula_unit": 0.99, "magnetisation_T": 0.046, "site_moments_μB": {"La1": -0.04, "La2": 0.11}, "spin_polarisation_at_fermi_level_percent": -1, "list_of_orders": [{"order": "parallel spins", "energy_meV_per_magnetic_atom": 0}, {"order": "no moments", "energy_meV_per_magnetic_atom": 10.8}]}, "ground_state": {"method": "r²SCAN", "program": "dft", "energy_above_hull_meV_per_atom": 24}, "notes_on_the_results": {"notes": ["A rougher run with slight opposed spins ended close enough in energy to parallel spins that those may not be the lowest, so the kind of order isn't decided.", "By their coarse meshes of k-points, the list's energies can be several meV off.", "The polarisation is averaged over about 0.1 eV, and is negative since it favours the minority spin.", "DFT often gives a metal weak moments that the real one lacks, so this one's may not be real.", "This is the lowest state found from seven collinear starts. The list's distances and energies, per magnetic atom, are from rougher runs with fewer k-points, on the structure relaxed from parallel spins. With the two compared states relaxed and with the full k-points, the best other state lies 9.7 meV per magnetic atom higher. One rougher run, whose opposed spins are slight within the atomic spheres, ended 4.8 meV per magnetic atom above parallel spins, and isn't counted among the other states. So parallel spins may lead by less or not at all. The atoms that count as magnetic here are 4/5 of the La."]}}